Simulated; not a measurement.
{"formula": "Na2LaYTe4", "space_group": "P2/m", "property": "electric field gradients and quadrupole couplings", "method": {"name": "r²SCAN+rVV10", "program": "dft", "known_error": "In our tests on 74 crystals, 83 quadrupole couplings of various elements lay typically 10% from the measured ones, and within 25% four times in five, though small ones can be far off."}, "notes": ["The gradients are for atoms at rest. Vzz is the tensor's principal value of largest size. A coupling is the size of eQVzz/h, for the isotope's tabulated quadrupole moment Q (Stone, IAEA, INDC(NDS)-0833, 2021). A site's number counts its element's sites in the structure's order.", "Spin–orbit coupling is left out, which can move the gradients at and beside Te. In our tests it moved some heavy elements' by next to nothing, and Bi's in Bi₂Se₃ by over half.", "The remaining notes are on the crystal's structure and ground state.", "The gap in r²SCAN+rVV10 is typically 20 to 30% too narrow, by our tests.", "With spin–orbit coupling a gap in r²SCAN+rVV10 is usually too narrow, so it needn't be nearer the real one than the gap without."], "caution": "Some of these results are doubtful; see the notes after them.", "structure": {"cell": {"a": 7.813, "b": 4.506, "c": 7.863, "beta": 109.3}, "sites": [["Na", "1a", 0, 0, 0], ["Na", "1e", 0.5, 0.5, 0], ["La", "1f", 0, 0.5, 0.5], ["Y", "1g", 0.5, 0, 0.5], ["Te", "2m", 0.258, 0, 0.7433], ["Te", "2n", 0.2638, 0.5, 0.2621]], "relaxed_in": "r²SCAN+rVV10", "starting_structure": "a calculated one from the Alexandria database"}, "values": {"sites": {"Na1": {"Vzz_1e21_V_per_m2": -0.026, "asymmetry": 0.67, "Vzz_axis": "at 44° to its shortest bond (to Te)", "isotope": "23Na", "quadrupole_coupling_size_MHz": 0.065, "highest_NQR_line_MHz": 0.035}, "Na2": {"Vzz_1e21_V_per_m2": -0.037, "asymmetry": 0.37, "Vzz_axis": "along c", "isotope": "23Na", "quadrupole_coupling_size_MHz": 0.093, "highest_NQR_line_MHz": 0.047}, "La": {"Vzz_1e21_V_per_m2": 1.35, "asymmetry": 0.59, "isotope": "139La", "quadrupole_coupling_size_MHz": 6.71, "highest_NQR_line_MHz": 1.38}, "Y": {"Vzz_1e21_V_per_m2": 0.5, "asymmetry": 0.94}, "Te1": {"Vzz_1e21_V_per_m2": 5.34, "asymmetry": 0.29}, "Te2": {"Vzz_1e21_V_per_m2": -5.54, "asymmetry": 0.42}}}, "ground_state": {"method": "r²SCAN+rVV10", "program": "dft", "energy_above_hull_meV_per_atom": 7, "magnetic_order": "none"}, "notes_on_the_results": {"notes": ["Where the asymmetry is near 1, Vzz's sign and axis say little."]}, "run_times": {"this_property": ["r²SCAN+rVV10 single point with electric field gradients (8 atoms, 128 k-points): 48 s on 4 vCPUs (Intel Xeon)."]}}